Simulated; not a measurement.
{"formula": "InGaTe", "space_group": "P3m1", "property": "Bader charges", "method": {"name": "r²SCAN+rVV10, with Bader's analysis of the density", "program": "our DFT code", "known_error": "In our tests on over 100 crystals, our DFT code's and VASP's mean charges of an element differed by 0.01 e in the median, and by about 0.3 e at most, in perchlorates, where our DFT code's match a calculation with all the electrons."}, "notes": ["A Bader charge is not an oxidation state: in a salt it's usually smaller, and in an alloy it also counts how the atoms share the space.", "Our own script averages the atoms' charges, and gives any maximum of the density on a bond between two like atoms of a non-metal or metalloid to those atoms.", "Electrons between the atoms, as in an electride, count as an atom's unless the density has a maximum there.", "The values leave out spin–orbit coupling."], "values": {"mean_charges_e": {"In": 0.44, "Ga": 0.22, "Te": -0.66}, "mean_basin_volumes_Å3": {"In": 25.0, "Ga": 20.6, "Te": 34.8}}, "structure": {"cell": {"a": 4.194, "c": 5.274}, "sites": [["In", "1a", 0, 0, 0], ["Ga", "1b", "1/3", "2/3", 0.3225], ["Te", "1c", "2/3", "1/3", 0.625]], "relaxed_in": "r²SCAN+rVV10", "starting_structure": "a calculated one from the Alexandria database"}, "ground_state": {"method": "r²SCAN+rVV10", "program": "our DFT code", "energy_above_hull_meV_per_atom": 109, "magnetic_order": "none"}, "run_times": {"this_property": ["Our DFT code, r²SCAN+rVV10 single point with Bader charges (3 atoms, 3,159 k-points): 29 s on 4 vCPUs (AMD EPYC)."]}}